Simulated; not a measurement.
{"formula": "Eu2O2(SO4)", "space_group": "C2/c", "property": "sound speeds, the Debye temperature, and rough estimates of the thermal conductivity", "method": {"name": "Christoffel's equation for sound, starting from the crystal as relaxed in AM05", "program": "VASP 6.6.1", "run_in": "AM05", "by_quantity": ["Debye temperature, longitudinal speed of sound, transverse speed of sound: AM05, from the elastic constants"], "in_general": "The elastic constants, from strained cells in the ground state's own method, give the speeds and the Debye temperature. Cahill's model gives the conductivity of a glass, and Slack's formula a rough one for the crystal, with no scattering calculated and the anharmonicity guessed from Poisson's ratio. In our test on 51 measured crystals, with r²SCAN's elastic constants, Slack's was typically off by a factor of 2.6, either way. The ground state's own program gives the stresses. Our own scripts fit the elastic constants to them, and apply the published formulas.", "caveats": ["The ground state's runs didn't search the filling of the open d or f shell, so a state of lower energy, perhaps with a gap, may have been missed."]}, "caution": "Some of these results are doubtful; see the notes after them.", "values": {"longitudinal_sound_speed_of_a_polycrystal_in_km/s": 5.0, "shear_sound_speed_of_a_polycrystal_in_km/s": 2.52, "Debye_mean_of_the_sound_speeds_in_km/s": 2.81, "highest_sound_speed_in_any_direction_in_km/s": 5.28, "lowest_sound_speed_in_any_direction_in_km/s": 2.15, "acoustic_impedance_of_a_polycrystal_in_MRayl": 32.2, "Debye_temperature_from_the_elastic_constants_in_K": 362, "least_lattice_thermal_conductivity_at_300_K_by_Cahill's_model_in_W/(m_K)": 0.93, "lattice_thermal_conductivity_at_300_K_by_Slack's_formula_in_W/(m_K)": null}, "structure": {"cell": {"a": 13.604, "b": 4.211, "c": 8.174, "beta": 107.9}, "sites": [["Eu", "8f", 0.1707, 0.0084, 0.0846], ["S", "4e", 0, 0.4423, 0.25], ["O", "8f", 0.0007, 0.2339, 0.3981], ["O", "8f", 0.0945, 0.3603, 0.7971], ["O", "8f", 0.2454, 0.4816, 0.6228]], "relaxed_in": "AM05", "starting_structure": "a measured one from the Crystallography Open Database"}, "notes_on_the_results": {"notes": ["Sound, from the elastic constants by VASP's AM05: in a polycrystal 5.00 km/s lengthwise and 2.52 in shear, from a bulk modulus of 106 GPa, a shear modulus of 40.9 GPa and a density of 6.44 g/cm³. Its acoustic impedance is 32.2 MRayl.", "The three waves' speeds in km/s are 4.80, 2.41 and 2.30 along a; 5.21, 3.04 and 2.29 along b; 4.98, 3.00 and 2.69 along c. Over all directions they range from 2.15 to 5.28.", "Debye temperature: 362 K, from a mean speed of 2.81 km/s, which is over the single crystal's directions and weights the slowest waves most.", "Cahill's model gives 0.93 W/(m K) at 300 K for the conductivity that its lattice would have as a glass, which is roughly the least that it could have.", "In AM05 it is a metal, whose electrons carry and scatter heat, so Slack's estimate is left out.", "The constants are rough, as the moments change abruptly under strain.", "A strain moves atoms by up to 0.07 Å, so a constant may depend on the strain's size."], "on_the_method": {"caveats": ["The constants are rough, as the moments change abruptly under strain."]}}, "run_times": {"this_calculation": ["The learned potential PET-OMat, finite-difference Hessian to precondition DFT's relaxation, 9 runs (18 atoms): 9 to 12 s each on 4 vCPUs (AMD EPYC), summing to 96 s.", "VASP, AM05 relaxation in a fixed cell for the elastic constants, 9 runs (18 atoms, 1,008 k-points, spin-polarised): from 56 min (2 steps) to 9.9 h (4 steps) on 32 vCPUs, summing to 41 h.", "VASP, AM05 single point for the elastic constants (18 atoms, 1,008 k-points, spin-polarised): 61 min on 32 vCPUs (AMD EPYC).", "Together these used 1344 vCPU-hours."]}}